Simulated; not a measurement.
{"formula": "Zr2TiNi4Sb4", "space_group": "I-42m", "property": "dielectric response", "method": {"name": "r²SCAN perturbation theory, at 0 K", "program": "dft"}, "notes": ["In our tests on crystals that have gaps under 1.5 eV and no Pb or Bi, the electronic permittivity was up to 40% off.", "The indices and the reflectance, at normal incidence, hold well below the gap and above the vibrations, and the polarisability is by Clausius and Mossotti's relation. A single permittivity is a mean over directions, and the single index and the reflectance follow from the mean electronic permittivity. The principal indices are listed lowest first, and the birefringence is their spread.", "Tensors have x along a and y in the plane of a and b, and a Born tensor is that of the atom at its site's listed position, with a row for each direction of the field. An element's sites are numbered in the structure's order.", "The listed frequencies are harmonic, at Γ and transverse, with each degenerate set given once. Stability away from Γ wasn't calculated.", "The static permittivity is for a cell that keeps its shape, so it leaves out any part from a piezoelectric strain.", "The values leave out spin–orbit coupling."], "caution": "Some of these results are doubtful; see the notes after them.", "values": {"static_permittivity": 23.2, "electronic_permittivity": 18.8, "ionic_permittivity": 4.37, "refractive_index": 4.34, "principal_refractive_indices": [4.307, 4.357, 4.357], "birefringence": 0.05, "reflectance_below_the_gap": 0.391, "electronic_polarisability_Å3_per_formula_unit": 43.9, "static_permittivity_tensor": [[23.3, 0, 0], [0, 23.3, 0], [0, 0, 23.1]], "electronic_permittivity_tensor": [[19.0, 0, 0], [0, 19.0, 0], [0, 0, 18.6]], "born_charges_e": [{"site": "Zr", "mean": 2.51, "tensor": [[2.43, 0.59, 0], [-0.59, 2.43, 0], [0, 0, 2.67]]}, {"site": "Ti", "mean": 2.74, "tensor": [[2.98, 0, 0], [0, 2.98, 0], [0, 0, 2.25]]}, {"site": "Ni", "mean": -3.15, "tensor": [[-3.17, 0.29, -0.12], [0.29, -3.17, -0.12], [-0.56, -0.56, -3.12]]}, {"site": "Sb1", "mean": 1.12, "tensor": [[1.36, 0, 0], [0, 1.05, 0], [0, 0, 0.96]]}, {"site": "Sb2", "mean": 1.3, "tensor": [[1.22, -0.03, 0], [-0.03, 1.22, 0], [0, 0, 1.48]]}], "infrared_active_frequencies_cm-1": [104, 112, 119, 128, 172, 185, 189, 210, 214, 240, 244, 244, 248, 256], "permittivity_that_each_adds": [0.0, 0.01, 0.03, 0.02, 0.02, 0.01, 0.41, 0.0, 0.6, 1.0, 1.47, 0.09, 0.0, 0.69], "other_optical_frequencies_cm-1": [110, 164, 187, 211, 222, 223, 237], "highest_polar_longitudinal_frequency_cm-1": 271}, "structure": {"cell": {"a": 6.006, "c": 11.909}, "sites": [["Zr", "4d", 0, 0.5, 0.25], ["Ti", "2a", 0, 0, 0], ["Ni", "8i", 0.234, 0.234, 0.1254], ["Sb", "4c", 0, 0.5, 0], ["Sb", "4e", 0, 0, 0.2633]], "relaxed_in": "r²SCAN", "starting_structure": "a calculated one from the Open Quantum Materials Database"}, "ground_state": {"method": "r²SCAN", "program": "dft", "energy_above_hull_meV_per_atom": 13, "magnetic_order": "none"}, "notes_on_the_results": {"notes": ["The k-mesh may be coarse for the vibrations. It wasn't refined further, since a small error in their forces would change the static permittivity by under 4%.", "The least direct gap is only 0.99 eV in r²SCAN, whose gaps are usually too narrow, so the electronic permittivity and the figures that grow with it may be too large. In our tests r²SCAN's ε∞ was 7% above measurement in GaAs, but 29% in Cu₂O, whose band edge has d states.", "Of the 4.37 that the ions add to the mean permittivity, 1.47 comes from the vibration at 244 cm⁻¹ (kinetic energy 41% Ni, 36% Zr and 14% Sb), 1.00 from that at 240 cm⁻¹ (50% Ni and 42% Ti) and 0.69 from that at 256 cm⁻¹ (34% Ti, 26% Zr, 20% Sb and 19% Ni). The lowest vibration that adds 0.1 or more is at 189 cm⁻¹ (70% Ni, 19% Ti and 10% Sb), and adds 0.41. The polar vibrations' mean frequency, weighted by what each adds and taken over inverse squares, is 233 cm⁻¹. That leaves out those under 189 cm⁻¹, which together add only 0.09.", "The lowest optical vibration's kinetic energy is 79% Sb and 15% Zr, and the highest one's 34% Ti, 26% Zr, 20% Sb and 19% Ni.", "The remaining notes are on the crystal's structure and ground state.", "Without spin–orbit coupling, a narrow gap in r²SCAN of a compound of Sb, Te, Hg or Tl can be too wide as well as too narrow."], "on_the_method": {"known_error": "In our tests against measurements, in r²SCAN, electronic permittivities over 5, in transition metals' compounds, were typically 16% too high (12 crystals), and static ones from 20 to 40 were 16% off (20, mostly measured at room temperature)."}}, "run_times": {"this_property": ["r²SCAN DFPT Γ-point phonons, permittivity and Born charges with their ground state (11 atoms, 5×5×5 k-mesh, further k-points of its own for the field's response): 69 s on 16 vCPUs (AMD EPYC)."]}}